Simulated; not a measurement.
{"formula": "BaCO3", "space_group": "Pnma", "property": "Seebeck coefficient against doping and temperature", "of": {"carriers": "holes"}, "method": {"name": "Boltzmann equation at a constant relaxation time, on r²SCAN's bands with spin–orbit coupling", "program": "The DFT code and BoltzTraP2 26.3.1", "known_error": "In our only tests with gaps over 1 eV in r²SCAN, on three oxides and TiCoSb, whose gaps reach 2.2 eV, it fell short of all 14 measured coefficients, typically by a third. Our checks add no k-points between the lines that a note describes, so a value can occasionally be off by several times what they show, above all where many bands cross near an edge, as in a supercell."}, "notes": ["Each mass is that of one parabolic band with as many holes and the same conductivity or Seebeck coefficient.", "While one sign of carrier conducts, the coefficient depends on how the relaxation time changes with energy, and not on its length. The second set of values has scattering in proportion to the density of states, which in doped crystals missed measurements by more, nearly always falling short, and sometimes had the wrong sign.", "Doping only moves the Fermi level in the static crystal's bands, which is crude at 10²¹ per cm³. Phonon drag and polarons are left out, and whether the crystal can be so doped or so heated isn't calculated.", "The remaining notes are on the crystal's structure and ground state.", "The gap in r²SCAN is typically 20 to 30% too narrow, by our tests."], "caution": "Some of these results are doubtful; see the notes after them.", "structure": {"cell": {"a": 6.396, "b": 5.332, "c": 8.948}, "sites": [["Ba", "4c", 0.2458, 0.25, 0.0838], ["C", "4c", 0.0823, 0.25, 0.7441], ["O", "4c", 0.0892, 0.25, 0.6001], ["O", "8d", 0.0825, 0.0406, 0.8163]], "relaxed_in": "r²SCAN", "starting_structure": "a measured one from the Crystallography Open Database"}, "values": {"net_doping_per_cm3": [1e+18, 1e+19, 1e+20, 1e+21], "seebeck_coefficient_microvolt_per_K": {"300 K": [721, 523, 326, 137], "600 K": [785, 586, 388, 191], "900 K": [816, 617, 419, 220]}, "seebeck_coefficient_with_scattering_by_density_of_states_microvolt_per_K": {"300 K": [683, 485, 289, 111], "600 K": [754, 556, 358, 163], "900 K": [787, 589, 390, 192]}, "seebeck_coefficient_by_axis_microvolt_per_K": {"a": {"300 K": [699, 501, 303, 113], "600 K": [777, 579, 381, null], "900 K": [null, null, null, null]}, "b": {"300 K": [718, 520, 323, 137], "600 K": [786, 587, 389, 193], "900 K": [815, 616, 418, 219]}, "c": {"300 K": [728, 529, 332, 140], "600 K": [784, 586, 387, 189], "900 K": [null, null, null, null]}}, "conductivity_over_relaxation_time_1e18_per_ohm_m_s": {"300 K": [0.0079, 0.079, 0.78, 7.4], "600 K": [0.0065, 0.065, 0.65, 6.1], "900 K": [0.0052, 0.052, 0.52, 4.9]}, "conductivity_over_relaxation_time_by_axis_1e18_per_ohm_m_s": {"a": {"300 K": [0.00057, 0.0057, 0.056, 0.47], "600 K": [0.00041, 0.0041, 0.04, null], "900 K": [null, null, null, null]}, "b": {"300 K": [0.015, 0.14, 1.4, 13], "600 K": [0.012, 0.12, 1.2, 11], "900 K": [0.0096, 0.096, 0.96, 9.0]}, "c": {"300 K": [0.0085, 0.085, 0.85, 8.4], "600 K": [0.0072, 0.072, 0.72, 6.8], "900 K": [null, null, null, null]}}, "fermi_level_below_the_valence_band_top_eV": {"300 K": [-0.16, -0.1, -0.03, 0.04], "600 K": [-0.36, -0.25, -0.13, 0.01], "900 K": [-0.59, -0.42, -0.24, -0.05]}, "conductivity_mass_in_electron_masses": {"300 K": [3.6, 3.6, 3.6, 3.8], "600 K": [4.3, 4.3, 4.3, 4.6], "900 K": [5.4, 5.4, 5.4, 5.7]}, "seebeck_mass_in_electron_masses": {"300 K": [5.8, 5.8, 5.8, 5.4], "600 K": [4.8, 4.8, 4.7, 4.5], "900 K": [4.0, 4.0, 4.0, 3.8]}, "highest_power_factor_over_relaxation_time_1e10_W_per_m_K2_s": {"300 K": 14, "600 K": 22, "900 K": 24}, "doping_at_that_power_factor_per_cm3": {"300 K": 7e+20, "600 K": 1e+21, "900 K": 1e+21}, "seebeck_coefficient_at_that_power_factor_microvolt_per_K": {"300 K": 164, "600 K": 191, "900 K": 220}, "gap_of_these_bands_eV": 5.0}, "ground_state": {"method": "r²SCAN", "program": "dft", "energy_above_hull_meV_per_atom": 0, "magnetic_order": "none"}, "notes_on_the_results": {"notes": ["The bands have a gap of 5.00 eV, against a gap of 5.00 eV without spin–orbit coupling.", "Within 0.3 eV of their top, the valence bands have maxima at Γ (one valley), at the zone-boundary point k = (0.5, 0, 0) (one valley, 0.02 eV lower), at a point near k = (0, 0, 0.33) (2 valleys, 0.19 eV lower) and at the zone-boundary point k = (0.5, 0, 0.5) (one valley, 0.20 eV lower). Here k is in the reciprocal axes of the conventional cell. Valleys with a barrier of under 15 meV between them count as one. Where two bands cross, the interpolation can make the crossing look like a valley.", "The sums count the calculated bands' states within 1.2 eV of the band edges, with BoltzTraP2's limit on the Fermi function's argument (fd._FD_XMAX) set to 60. For the second set, our script finds the mean squared velocity at each energy in bins of 0.005 meV, on up to eight randomly shifted k-meshes.", "BoltzTraP2 interpolated the bands from 244 k-points that symmetry leaves distinct, and misses further points near the edges by about 1 meV. The crystal's lattice planes lie up to 8.9 Å apart, so each k-point near a band edge was put on a line of 12 across the zone, at right angles to those planes. As a check, the sums were repeated with lines of half as many, and with a Fourier series that is smoother from one line to the next, each time with other random shifts. That changes the given tables of Seebeck coefficients and conductivities by 5% or less, with a coefficient's size taken as at least 86 μV/K and at most 500. Any that it changes by over 5%, or doesn't give, is null, as is an axis's coefficient wherever its conductivity is. So is any mass or power factor that rests on one, or itself changes by over 10%, or whose best doping isn't settled.", "The values without an axis are for grains of all orientations side by side. It can conduct under 5% as well along a as it does at best, so the coefficient there is of little use.", "The highest power factor is sought among the dopings of 10¹⁷ to 10²¹ per cm³ that give the coefficient the carriers' own sign, and leave the Fermi level within 0.5 eV of the gap. At 600 and 900 K it is still rising at one of those limits."]}, "run_times": {"this_property": ["r²SCAN+SOC single point with band energies, 4 runs (20 atoms, 36 k-points): from 12 s (bands at 4 k-points) to 2.1 min (bands at 168 k-points) on 16 vCPUs, summing to 3.2 min.", "BoltzTraP2, band interpolation and Boltzmann transport, 3 runs (20 atoms, 12 bands): from 14 s (244 irreducible k-points) to 20 s (136 irreducible k-points) on 4 vCPUs (AMD EPYC), summing to 53 s.", "BoltzTraP2, band interpolation and search for valleys (20 atoms, 12 bands, 82 irreducible k-points): 3 s on 4 vCPUs (AMD EPYC).", "Together these used 56 vCPU-minutes."]}}